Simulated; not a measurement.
{"formula": "Ca4Th3UN8", "space_group": "R-3m", "property": "relaxed structure and formation energy", "method": {"name": "r²SCAN", "program": "dft", "known_error": "On compounds of Pa to Cm in our tests, with or without rVV10, it missed over 50 measured formation enthalpies by 0.07 to 0.08 eV per atom and 147 volumes by 2.2% on average. Its competing phases and elements may have used any of our builds. Put on one zero, their energies agreed within 0.13 meV per atom in nine of ten, but about one magnetic run in fifty ended in another state."}, "notes": ["A learned potential took the relaxation's first steps, and DFT finished it. No distortion of lower symmetry was looked for, except any that an order of spins or orbitals brings, so the crystal may be unstable against one.", "The values with spin–orbit coupling rest on a further run, with no atom moved and the spins started along c. All the others leave it out. With Pa to Cm we haven't tested the coupling's effect on the formation energy against measurement, and it can differ much between functionals and between programs.", "The hull is built from a list of measured and predicted phases of these elements, in the same method. Most of those were relaxed by a learned potential and then loosely by DFT, which in a few left the potential's cell as it was.", "In our tests the cohesive energies of Th to Cm missed by up to 1 eV per atom.", "The states at the Fermi level are averaged over about 0.1 eV.", "A label such as Ca1 counts that element's sites, in the structure's order.", "The formation energy is relative to fcc Ca, fcc Th, α-U and N₂ molecules.", "Our list of phases has no other structure of this formula, so none was compared.", "A partly filled 5f shell has several states in r²SCAN, and a calculation can end in one that is up to 0.1 eV per atom above the lowest, with another gap and another ranking of the magnetic orders. In our tests, r²SCAN's volumes for metals with moments on uranium ran from 4% too small to 7% too large. In our tests against measurement, r²SCAN bound U₂N₃ too strongly, by 0.12 to 0.15 eV per atom, though it had UN's formation energy right.", "The moments on uranium are the spins alone, without the orbital moment, which opposes the spin and is usually as large or larger. The real moments on uranium, and their order, may be quite different, and in many such metals they vanish.", "Thorium and uranium have no stable isotopes, so this crystal is radioactive.", "r²SCAN can give a metal moments that are too large, or that the real one lacks, and can choose the wrong order."], "structure": {"cell": {"a": 7.241, "c": 17.26}, "sites": [["Ca", "3a", 0, 0, 0], ["Ca", "9e", 0.5, 0, 0], ["Th", "9d", 0.5, 0, 0.5], ["U", "3b", 0, 0, 0.5], ["N", "6c", 0, 0, 0.242], ["N", "18h", 0.1586, 0.8414, 0.5735]], "relaxed_in": "r²SCAN", "before_relaxation": {"source": "a calculated one from the Alexandria database", "space_group": "R-3m", "cell": {"a": 7.26, "c": 17.303}, "sites": [["Ca", "3a", 0, 0, 0], ["Ca", "9e", 0.5, 0, 0], ["Th", "9d", 0.5, 0, 0.5], ["U", "3b", 0, 0, 0.5], ["N", "6c", 0, 0, 0.2414], ["N", "18h", 0.1574, 0.8426, 0.5727]]}}, "values": {"formation_energy_eV_per_atom": -1.593, "energy_above_hull_meV_per_atom": 38, "cohesive_energy_eV_per_atom": 5.96, "band_gap_eV": 0.0, "states_at_fermi_level_per_eV_per_atom": 0.31, "unenhanced_sommerfeld_coefficient_mJ_per_K2_per_mol_of_atoms": 0.72, "density_g_per_cm3": 7.67, "volume_Å3_per_atom": 16.33, "magnetic_order": "ferromagnetic", "kind_of_order_is_decided_in_this_method": true, "net_moment_μB_per_formula_unit": 1.68, "formation_energy_with_spin_orbit_eV_per_atom": -1.603, "band_gap_with_spin_orbit_eV": 0.0, "states_at_fermi_level_with_spin_orbit_per_eV_per_atom": 0.31, "dimensions_of_bonding": 3, "is_polar": false, "nearest_neighbours_Å": {"U–N": 2.36, "Th–N": 2.46, "Ca–N": 2.6}, "neighbours": {"Ca1": "6 N at 2.72 Å [CaN₆ octahedron]", "Ca2": "6 N (4 at 2.60 and 2 at 2.62 Å) [CaN₆ octahedron, angles 83 to 97°]", "Th": "6 N (2 at 2.46 and 4 at 2.49 Å), 6 Ca at 3.56 Å, 4 Th at 3.62 Å and 2 U at 3.62 Å [ThN₆ octahedron, angles 81 to 99°]", "U": "6 N at 2.36 Å, 6 Ca at 3.56 Å and 6 Th at 3.62 Å [UN₆ octahedron, angles 86 to 94°]", "N1": "3 Th at 2.46 Å and 3 Ca at 2.62 Å", "N2": "1 U at 2.36 Å, 2 Th at 2.49 Å and 3 Ca (2 at 2.60 and 1 at 2.72 Å)"}, "shortest_distances_of_other_pairs_Å": {"Ca–Ca": 3.62}, "lowest_mixture_of_other_formulas": [{"formula": "CaThN2", "space_group": "I4_1/amd", "share_of_atoms": 0.5, "formation_energy_eV_per_atom": -1.642, "structure_is_from": "OQMD"}, {"formula": "Ca2UN3", "space_group": "Fddd", "share_of_atoms": 0.375, "formation_energy_eV_per_atom": -1.584, "structure_is_by_analogy": true}, {"formula": "ThN", "space_group": "Fm-3m", "share_of_atoms": 0.125, "formation_energy_eV_per_atom": -1.728, "structure_is_from": "the Materials Project"}], "energy_above_that_mixture_meV_per_atom": 38}, "notes_on_the_results": {"notes": ["Through its 6 N, Ca1 shares edges with 6 Ca and 6 Th, and corners with 6 U. Through its 6 N, Ca2 shares edges with 6 Ca, 4 Th and 2 U, and corners with 6 Th. Through its 6 N, Th shares edges with 6 Ca, 4 Th and 2 U, and corners with 6 Ca. Through its 6 N, U shares edges with 6 Ca and 6 Th, and corners with 6 Ca.", "Its Fermi level lies about 0.4 eV above a gap of about 0.5 eV, with 1 electron between them for every 16 atoms. DFT can miss strong correlation in the 5f bands of uranium, so the real states at the Fermi level may be quite different."]}, "run_times": {"relaxation_and_ground_state": ["The learned potential PET-OMat, first guess at the structure, which DFT may not use (16 atoms): 8 s on 4 vCPUs (Intel Xeon).", "r²SCAN single point, 5 runs (16 atoms): from 24 s (50 k-points, spin-polarised) to 38 s (4×4×4 k-mesh, spin-polarised, light settings) on 4 vCPUs (Intel Xeon), summing to 2.5 min.", "r²SCAN single point, 10 runs (spin-polarised): from 10 s (16 atoms, 256 k-points, light settings) to 10 min (64 atoms, 256 k-points) on 16 vCPUs, summing to 25 min.", "r²SCAN relaxation, 3 runs (spin-polarised): from 2.4 min (16 atoms, 196 k-points, 7 steps) to 28 min (64 atoms, 36 k-points, 7 steps) on 16 vCPUs, summing to 35 min.", "r²SCAN single point with band energies, 2 runs (16 atoms, 1,024 k-points, spin-polarised): 35 s (bands at 3 k-points) and 59 s (bands at 101 k-points) on 16 vCPUs (Intel Xeon).", "r²SCAN single point with density of states (16 atoms, 4×4×4 k-mesh, 8×8×8 k-mesh for the density of states, spin-polarised): 23 s on 16 vCPUs (Intel Xeon).", "r²SCAN+SOC single point with density of states (16 atoms, 4×4×4 k-mesh, 8×8×8 k-mesh for the density of states): 82 s on 16 vCPUs (Intel Xeon).", "Together these used 17 vCPU-hours."]}}